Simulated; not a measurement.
{"formula": "Ca7Y", "space_group": "Fm-3m", "property": "relaxed structure and formation energy", "method": {"name": "r²SCAN", "program": "dft", "known_error": "On alloys and other crystals with few anions or none in our tests, it missed measured formation enthalpies by 0.05 eV per atom and volumes by 1.5% on average. Its competing phases and elements may have used any of our builds. Put on one zero, their energies agreed within 0.13 meV per atom in nine of ten, but about one magnetic run in fifty ended in another state."}, "notes": ["A learned potential took the relaxation's first steps, and DFT finished it. No distortion of lower symmetry was looked for, except any that an order of spins or orbitals brings, so the crystal may be unstable against one.", "The hull is built from a list of measured and predicted phases of these elements, in the same method. Most of those were relaxed by a learned potential and then loosely by DFT, which in a few left the potential's cell as it was.", "In our tests the cohesive energies of 22 transition metals missed by 0.4 eV per atom on average, and a compound carries its elements' errors in proportion.", "The states at the Fermi level are averaged over about 0.1 eV.", "A label such as Ca1 counts that element's sites, in the structure's order.", "The formation energy is relative to fcc Ca and hcp Y (ferromagnetic in r²SCAN, unlike the real metal; the moments lower that metal by about 40 meV per Y atom).", "Our list of phases has no other structure of this formula, so none was compared.", "r²SCAN can give a metal moments that are too large, or that the real one lacks, and can choose the wrong order."], "caution": "Some of these results are doubtful; see the notes after them.", "values": {"formation_energy_eV_per_atom": 0.053, "energy_above_hull_meV_per_atom": 53, "cohesive_energy_eV_per_atom": 2.29, "band_gap_eV": 0.0, "states_at_fermi_level_per_eV_per_atom": 0.68, "unenhanced_sommerfeld_coefficient_mJ_per_K2_per_mol_of_atoms": 1.6, "density_g_per_cm3": 1.85, "volume_Å3_per_atom": 41.51, "magnetic_order": "antiferromagnetic", "kind_of_order_is_decided_in_this_method": true, "net_moment_μB_per_formula_unit": 0.0, "dimensions_of_bonding": 3, "is_polar": false, "nearest_neighbours_Å": {"Ca–Ca": 3.89, "Ca–Y": 3.89}, "neighbours": {"Ca1": "12 Ca at 3.89 Å [cuboctahedron]", "Ca2": "10 Ca at 3.89 Å and 2 Y at 3.89 Å [cuboctahedron]", "Y": "12 Ca at 3.89 Å [cuboctahedron]"}, "lowest_mixture_of_other_formulas": [{"formula": "Ca", "share_of_atoms": 0.875}, {"formula": "Y", "share_of_atoms": 0.125}], "energy_above_that_mixture_meV_per_atom": 53}, "structure": {"cell": {"a": 10.993}, "sites": [["Ca", "4a", 0, 0, 0], ["Ca", "24d", 0, 0.25, 0.25], ["Y", "4b", 0.5, 0.5, 0.5]], "relaxed_in": "r²SCAN", "before_relaxation": {"source": "a calculated one from the Alexandria database", "space_group": "Fm-3m", "cell": {"a": 10.894}, "sites": [["Ca", "4a", 0, 0, 0], ["Ca", "24d", 0, 0.25, 0.25], ["Y", "4b", 0.5, 0.5, 0.5]]}}, "notes_on_the_results": {"notes": ["In its magnetic order, a distortion strains the crystal by up to 0.7% and shifts atoms by up to 0.02 Å, which is averaged out in the structure that is given."]}, "run_times": {"relaxation_and_ground_state": ["The learned potential PET-MAD, first guess at the structure, which DFT may not use (8 atoms): 8 s on 4 vCPUs (AMD EPYC).", "r²SCAN single point, 5 runs (8 atoms): from 8 s (5×5×5 k-mesh, light settings) to 21 s (256 k-points, spin-polarised, light settings) on 4 vCPUs (AMD EPYC), summing to 80 s.", "r²SCAN single point, 4 runs (64 k-points, spin-polarised, light settings): from 12 s (16 atoms) to 96 s (32 atoms) on 16 vCPUs (AMD EPYC), summing to 2.6 min.", "r²SCAN relaxation, 5 runs (spin-polarised): from 8 s (8 atoms, 5×5×5 k-mesh, 4 steps) to 5.7 min (32 atoms, 100 k-points, 4 steps) on 16 vCPUs (AMD EPYC), summing to 8.6 min.", "r²SCAN single point with band energies (32 atoms, 100 k-points, bands at 35 k-points, spin-polarised): 6.8 min on 16 vCPUs (AMD EPYC).", "Together these used 4.9 vCPU-hours."]}}